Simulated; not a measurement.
{"property": "capture of carriers at a defect's level", "host": "Hf₀.₅Zr₀.₅O₂ in hafnia's polar orthorhombic form, with Hf and Zr in alternate (001) planes", "formula": "HfZrO4", "space_group": "Pc", "defect": "La on a site of Hf next to Sr on a site of Hf", "symbol": "La_Hf–Sr_Hf", "level": "(-1/-2)", "method": "Every value is calculated by DFT, and not measured, in our plane-wave PAW DFT code. Each is under its method's name: the screened hybrid HSE06; DD-r²SCAN, which is r²SCAN with a share of 1/ε∞ = 0.205 of unscreened exact exchange; the middle-range hybrid HISS; or plain r²SCAN, whose gap is too narrow. The cell has 144 sites, on r²SCAN's lattice, with one mean-value k-point and smooth cutoffs centred on 510 eV (HSE06 and HISS) and 540 eV (DD-r²SCAN and r²SCAN). Each charge's start came from a search of many sites, shapes and spins in r²SCAN and HSE06, on an earlier build. HSE06 relaxed those starts. To find two states that a downhill path joins, one charge's structure is then given the other charge and relaxed. Each method relaxed both states at those spins, and followed each along the line through the minima, with closed shells kept unpolarised. Lower electronic states were searched for at both minima's structures, and not at the other points. The points take a looser SCF tolerance than the default, which moved a test's energy by under 0.2 meV. Where the carrier leaves its orbital on the defect, the difference of the two curves is extended as a straight line. Levels have Kumagai and Oba's correction (Phys. Rev. B 89, 195205), and count from that method's own band edges. The ions beyond the cell are added, as a second vibration that a point charge displaces, to the relaxation energies, Huang–Rhys factors, light, barriers and cross-sections. Cross-sections follow Alkauskas, Yan and Van de Walle (Phys. Rev. B 90, 075202), on each method's anharmonic curves. All take HSE06's electron–phonon coupling with the bands within 26 meV of the edge, uncorrected for the cell's charge, and a point charge's Sommerfeld factor at HSE06's harmonic mean mass. That analysis is by our own code. There is no spin–orbit coupling, dispersion term, vibrational entropy or narrowing of the gap by vibrations.", "lab_check": {"result": "This kind missed most of the marks that were set before it was compared with measurements. Only its levels passed. The figures are HSE06's, mostly for Si, Ge and GaN, and no gate oxide or silicon nitride was checked.", "levels": "Passed in HSE06 and DD-r²SCAN, and missed in the other two. 55 of 57 were found, and missed by 0.13 eV on average (10% of the gap), and by up to 0.67. DD-r²SCAN's missed by 0.13, HISS's by 0.18 and r²SCAN's by 0.28. Differences within a host missed by 0.14 eV, which is 90% of their mean size, though those over 0.2 eV had the right sign in 93% of pairs. The only three in oxides (Ga₂O₃ and ZnO) were all about 0.4 eV too shallow (34 to 71% of their depth). HSE06's gaps of GaN and AlN are 8% too narrow, and the other hybrids' 5 to 16% too wide. Oxides' gaps may be further off.", "relaxation_energies": "Missed. 20 were too large by 0.17 eV on average (53% of the measured mean), as an offset and not a factor, and the other hybrids' were larger still. In GaN about 0.07 eV of that comes from how the measured ones are defined. Changes within a host were good to 28%, and those over 0.1 eV had the right sign in 96% of pairs. Ten phonon energies were 37% too low, largely as they leave out the ions beyond the cell.", "light": "Missed. All 16 energies were too low, by 0.45 eV on average (17%; DD-r²SCAN's missed by 12% and HISS's by 11%) and by up to 1.3 in ZnO, though changes over 0.2 eV within a host all had the right sign. Ten widths in GaN were within 11% on average, but their order was unreliable.", "cross_sections": "Missed badly. 30 of 44 got a value. The 16 that release under three times their relaxation energy were off by a median factor of 10, and by up to 10⁵. The other 14 were off by a median factor of about 6,000, and by up to 10¹⁰ or more, nearly all too low, as were all 7 at attractive centres.", "barriers": "Missed. The cross-sections' own had a value for only 11, which missed by 0.02 eV on average, or as much as their size. Of the 16 classical barriers on the curves, 8 were under 0.1 eV, and the rest were 0.12 to 2.3 eV. So a high barrier or a small cross-section here doesn't show that the real capture is slow."}, "known_error": "A random sample, of 69 levels of 25 defects, was repeated in HSE06 in a cell about twice as large, at one k-point. In gaps over 2 eV the levels moved by 0.3% of the gap on average, the relaxation energies by 1.5% of their mean and the barriers by 5% of theirs. In narrower gaps those were 1.3%, 7% and 27%, the last mostly in a few cases. Cross-sections typically moved under twofold, but at worst by over 10⁵ (in Ge). By the later, fuller set of those repeats, about one in nine distances between the minima, and one in seven Huang–Rhys factors, moved by 10% or more. Searching 26 crossings in all coordinates changed their barriers by about 20% of their mean, and lowered 5 by over 0.1 eV. In a small cell, VASP's HSE06 repeated 172 sums of the two relaxation energies to 0.3% of their mean in the wider gaps, and to 0.5% in the narrower. In one more it ended in another electronic state, and was 55% higher. A barrier that rests on an extended curve is rough. Searching 61 defects again, with three times the random moves, found a lower state at 7 of their 183 stable charges (4%).", "definitions": "Q is the mass-weighted distance along the straight line from the higher charge's minimum (x = 0) to the lower's (x = 1). A charge's relaxation energy is its energy at the other's structure above its own minimum. Its phonon energy is from the cell's curvature along Q about that minimum, and its Huang–Rhys factor counts the phonons in its relaxation. A barrier on the curves is the least classical energy at which the two states meet, with the carrier at its band's edge. Tunnelling or a crossing off the line can make a real activation energy far lower, and a repulsive centre's field adds to it. Marcus's is (released − λ)²/4λ, for the mean relaxation energy λ, where the two are within twofold. A capture is inverted if it releases more than the final charge's relaxation energy. Light's energies are vertical ones, between the level and that band's edge. They're given where they lie in the gap and both charges keep the carrier on the defect, and don't show that it glows. A width is at half height, for a Gaussian. It takes one vibration along the line for all those in the cell, and so is narrower than they would give wherever soft and stiff ones both take part. A cross-section is for direct capture by many phonons alone, into one final structure, and is the coefficient over √(3kT/m), with the density-of-states mass. It leaves out capture through excited or hydrogen-like states, other vibrations, Auger capture and light, so a real one can be far larger. The carrier is taken to be in its band, though many oxides trap holes by themselves. A host's atom between the sites, with an empty site beside it, has sometimes just swung aside by about 1 Å, with its bonds whole. A small v is a vacancy.", "notes_with_values_in_HSE06_unless_they_name_another_method": ["In this host HSE06 traps a hole with no defect, about 0.35 eV from its band's edge. So a defect binds one only by as much as its level is deeper than that.", "Some of these results are doubtful; see the notes after them."], "band_gap_eV": {"HSE06": 5.62, "DD-r²SCAN": 6.33, "HISS": 6.49, "r²SCAN": 4.47}, "level_above_valence_band_eV": {"HSE06": 1.67, "DD-r²SCAN": 1.83, "HISS": 2.29, "r²SCAN": 0.6}, "distance_between_the_minima_u½Å": {"HSE06": 6.75, "DD-r²SCAN": 5.67, "HISS": 7.04, "r²SCAN": 5.4}, "longest_move_of_an_atom_Å": {"HSE06": 0.7, "DD-r²SCAN": 0.43, "HISS": 0.8, "r²SCAN": 0.35}, "part_of_each_relaxation_energy_from_ions_beyond_the_cell_eV": 0.29, "states": [{"charge": -1, "net_spin_μB": 0, "structure_in_HSE06": "One O lies between the sites, with 1 O at 1.44 Å, 1 Hf at 2.08 Å, 1 Zr at 2.16 Å and 1 Sr at 2.97 Å. One Sr lies 0.30 Å from a 7-fold site of Hf, with 8 O at 2.28 to 2.97 Å. One La lies on a 7-fold site of Hf, with 8 O at 2.31 to 2.84 Å. A 3-fold site of O is empty, 1.15 Å from the O, 1.83 Å from the Sr and 3.58 Å from the La. Of the host's other atoms, these have drawn together: O–Zr from 3.23 to 2.24 Å and Hf–O from 3.28 to 2.37 Å.", "relaxation_is_a_rough_one_from_an_extended_curve_in": "r²SCAN", "relaxation_energy_eV": {"HSE06": 2.3, "DD-r²SCAN": 2.37, "HISS": 3.05, "r²SCAN": 1.34}, "phonon_energy_meV": {"HSE06": 35, "DD-r²SCAN": 41, "HISS": 35, "r²SCAN": 42}, "Huang_Rhys_factor": {"HSE06": 62.0, "DD-r²SCAN": 54.0, "HISS": 83.0, "r²SCAN": 28.0}}, {"charge": -2, "net_spin_μB": 1, "structure_in_HSE06": "One Sr lies on a 7-fold site of Hf, with 8 O at 2.30 to 3.02 Å. One La lies on a 7-fold site of Hf, with 8 O at 2.22 to 2.95 Å. Those two atoms are 3.66 Å apart. Of the host's other atoms, these have drawn together: O–Zr from 3.23 to 2.54 Å.", "relaxation_is_a_rough_one_from_an_extended_curve_in": "DD-r²SCAN and r²SCAN", "relaxation_energy_eV": {"HSE06": 4.13, "DD-r²SCAN": 4.22, "HISS": 4.5, "r²SCAN": 3.69}, "phonon_energy_meV": {"HSE06": 26, "DD-r²SCAN": 26, "HISS": 28, "r²SCAN": 23}, "Huang_Rhys_factor": {"HSE06": 150.0, "DD-r²SCAN": 150.0, "HISS": 160.0, "r²SCAN": 150.0}}], "electron_capture": {"reaction": "La_Hf–Sr_Hf(-1) + e⁻ → La_Hf–Sr_Hf(-2)", "centre": "repulsive", "energy_released_eV": {"HSE06": 3.94, "DD-r²SCAN": 4.5, "HISS": 4.21, "r²SCAN": 3.87}, "barrier_rests_on_an_extended_curve_in": "HSE06, DD-r²SCAN, HISS and r²SCAN", "barrier_on_the_curves_eV": {"HSE06": 0.01, "DD-r²SCAN": "0.0 to 0.2, by where the extension begins", "HISS": 0.03, "r²SCAN": "0.0 to 0.5, by where the extension begins"}, "Marcus's_barrier_eV": {"HSE06": 0.04, "DD-r²SCAN": 0.11, "HISS": 0.01}, "no_cross_section": "No usable electron–phonon coupling was obtained."}, "hole_capture": {"reaction": "La_Hf–Sr_Hf(-2) + h⁺ → La_Hf–Sr_Hf(-1)", "centre": "attractive", "energy_released_eV": {"HSE06": 1.67, "DD-r²SCAN": 1.83, "HISS": 2.29, "r²SCAN": 0.6}, "barrier_rests_on_an_extended_curve_in": "r²SCAN", "Marcus's_barrier_eV": {"HSE06": 0.18, "DD-r²SCAN": 0.16, "HISS": 0.15}, "doubts_on_the_cross_section": "The coupling was taken at a minimum beyond the stretch over which the curves follow one orbital, so it may be another orbital's. An attractive centre often captures much faster through its hydrogen-like states.", "direct_multiphonon_cross_section_at_300_K_cm²": {"HSE06": 1.8e-15, "HISS": 3.7e-15}, "its_range_among_the_hybrids_in_decades": 0.3, "in_HSE06": {"coupling_eV_per_u½Å": 0.014, "coupling_taken_at": "La_Hf–Sr_Hf(-1)", "Sommerfeld_factor_at_300_K": 18.0, "coefficient_at_300_K_cm³_per_s": 1.3e-08, "cross_section_cm²": {"150 K": 1.4e-16, "450 K": 5.2e-15}, "its_activation_energy_near_300_K_eV": 0.08}}, "agreement_between_methods": {"the_level_lies": {"in the gap's lower half": "HSE06, DD-r²SCAN, HISS and r²SCAN"}, "the_lower_barrier_on_the_curves_is": {"the electron's": "HSE06 and HISS"}, "the_electron's_capture_is": {"not inverted": "HSE06 and HISS", "inverted": "DD-r²SCAN and r²SCAN"}, "the_hole's_capture_is": {"not inverted": "HSE06, DD-r²SCAN, HISS and r²SCAN"}, "range_of_λ_among_the_hybrids_as_percent_of_its_mean": 16}, "atoms_in_HSE06": {"orbital_that_takes_the_carrier": "By Löwdin's projections at x = 0.5 and one k-point, which can make like atoms differ, it has 42% on O2 (mostly p) and 41% on O1 (mostly p), and 2% on the half of the atoms that is furthest from the defect.", "bonds_and_near_distances_that_change_most_Å_from_-1_to_-2": ["Hf1–O12 2.368 → 3.076", "O1–O2 1.441 → 2.095", "O1–Sr1 2.968 → 2.377", "Hf1–O2 2.502 → 2.150", "O3–Zr1 2.236 → 2.545", "O11–Sr1 2.755 → 3.017"], "columns": "atom | place at x = 0, in Å from the defect's middle | move to x = 1, in Å | moments at x = 0 and 1, in μB | Bader charges likewise", "nearest_atoms": ["O1 | -1.36 0.93 -0.57 | 0.40 -0.53 0.22 | 0.00 0.52 | -0.76 -1.04", "Sr1 | -0.24 -1.63 0.44 | 0.09 -0.07 -0.02 | 0.00 0.03 | 1.60 1.59", "La1 | 2.50 0.79 0.45 | 0.01 0.02 0.01 | 0.00 0.00 | 2.18 2.17", "O2 | -1.63 2.34 -0.67 | -0.05 -0.02 -0.09 | 0.00 0.37 | -0.73 -1.14", "Hf1 | -3.00 0.76 0.71 | 0.22 0.18 -0.23 | 0.00 0.00 | 2.74 2.76", "Zr1 | -0.06 0.82 -2.29 | -0.11 0.03 0.06 | 0.00 0.00 | 2.72 2.72", "O3 | 1.21 -0.48 -0.99 | 0.23 -0.12 0.09 | 0.00 0.01 | -1.39 -1.36", "O4 | -1.55 -2.92 1.79 | 0.00 0.02 0.00 | 0.00 0.00 | -1.37 -1.37", "O5 | 1.14 2.09 1.78 | -0.03 -0.02 -0.01 | 0.00 0.00 | -1.37 -1.37", "O6 | 4.45 -0.18 -0.44 | 0.02 0.00 0.00 | 0.00 0.00 | -1.37 -1.37", "O7 | 0.77 -0.54 2.28 | -0.05 -0.05 0.07 | 0.00 0.00 | -1.37 -1.37", "O8 | 3.30 -0.18 2.45 | -0.02 0.01 0.03 | 0.00 0.00 | -1.35 -1.35", "O9 | -1.72 -2.91 -0.97 | -0.01 0.00 0.01 | 0.00 0.00 | -1.38 -1.38", "O10 | 3.77 2.36 -0.92 | 0.01 0.00 0.00 | 0.00 0.00 | -1.39 -1.39", "O11 | -1.93 -0.24 2.13 | -0.13 0.10 0.04 | 0.00 0.00 | -1.39 -1.39", "Zr2 | -3.00 3.29 -2.13 | 0.01 0.00 0.00 | 0.00 0.02 | 2.73 2.72", "O12 | -4.51 -0.55 1.97 | -0.19 -0.19 0.20 | 0.00 0.00 | -1.41 -1.38"]}, "curves_in_HSE06": {"columns": "x | Q in u½Å | the cell's energy in eV above its own minimum, of La_Hf–Sr_Hf(-1) | of La_Hf–Sr_Hf(-2). Brackets mark a point that the curve leaves out, as one charge's electrons are changing their state there or before it, and a dash one that wasn't obtained.", "points": ["-0.51 | -3.42 | 2.638 | –", "-0.39 | -2.65 | 1.436 | –", "-0.28 | -1.86 | 0.633 | –", "-0.17 | -1.13 | 0.212 | (4.337)", "0.00 | 0.00 | 0.000 | (3.844)", "0.17 | 1.13 | 0.150 | 2.836", "0.33 | 2.25 | 0.507 | 1.784", "0.50 | 3.38 | 0.953 | 0.974", "0.67 | 4.50 | 1.392 | 0.424", "0.83 | 5.63 | 1.754 | 0.105", "1.00 | 6.75 | 2.019 | 0.000", "1.19 | 8.05 | (2.266) | 0.141", "1.40 | 9.42 | (2.632) | 0.606", "1.60 | 10.78 | – | 1.423", "1.79 | 12.10 | – | 2.674"]}, "host_crystal": {"primitive_cell_Å": ["0.0000 5.0511 0.0000", "-0.0077 0.0000 5.0781", "5.2654 0.0000 -0.0080"], "supercell_matrix": [[-2, 1, -1], [1, -2, -1], [-1, -2, 1]], "nearest_image_Å": 12.5, "means_over_directions_in_r²SCAN": {"optical_permittivity": 4.88, "static_permittivity": 23.6, "mean_longitudinal_optical_phonon_meV": 83}, "masses_of_one_band_and_valley_in_HSE06": {"electron": {"density_of_states": 1.8, "harmonic_mean": 1.8}, "hole": {"density_of_states": 2.5, "harmonic_mean": 1.7}}}, "notes_on_the_results": {"notes_with_values_in_HSE06_unless_they_name_another_method": ["At the other charge's structure La_Hf–Sr_Hf(-1) has a lower electronic state than the one whose values are given: by 0.64 eV in HSE06 (net spin 2 μB), 0.79 eV in DD-r²SCAN (net spin 2 μB) and 0.90 eV in HISS (net spin 2 μB).", "This La_Hf–Sr_Hf(-2) lies 0.09 eV above the lowest that was found at that charge, and so is metastable. The level between the two charges' lowest states is at 1.59 eV from the valence band's edge.", "La_Hf–Sr_Hf(-2) is never the lowest charge (a negative U), by at least 0.22 eV: -1 and -3 are equal at 1.36 eV from the valence band's edge.", "In the search for starts this pair at -2 lay above its separated parts at every Fermi level, so there it isn't bound, and would last only while they can't move.", "In HSE06 and HISS the carrier changes its orbital on the defect between the minima. The curves keep to one orbital, so barriers beyond that change are less sure.", "In HSE06 and HISS an atom moves by over 0.6 Å, so one straight vibration describes the change only roughly.", "In DD-r²SCAN and r²SCAN an atom ended over 0.25 Å from its start, so the values are for another structure than HSE06's."]}, "run_times": ["HSE06 relaxation and search for lower electronic states in our DFT code, 4 runs (144 atoms): 33 to 43 s each on one H100.", "HSE06 in our DFT code: both charges' relaxations, the points of both curves, and the searches for lower electronic states (144 atoms): 256 s on one H100.", "HSE06 relaxation of the perfect supercell, and band edges in the primitive cell, in our DFT code (144 atoms): 24 s on one H200.", "HSE06 electron–phonon couplings with the band edges in our DFT code (144 atoms): 64 s on one H100.", "DD-r²SCAN in our DFT code: both charges' relaxations, the points of both curves, and the searches for lower electronic states (144 atoms): 322 s on one H100.", "DD-r²SCAN relaxation of the perfect supercell, and band edges in the primitive cell, in our DFT code (144 atoms): 24 s on one H200.", "HISS in our DFT code: both charges' relaxations, the points of both curves, and the searches for lower electronic states (144 atoms): 486 s on one H100.", "HISS relaxation of the perfect supercell, and band edges in the primitive cell, in our DFT code (144 atoms): 34 s on one H200.", "r²SCAN in our DFT code: both charges' relaxations, the points of both curves, and the searches for lower electronic states (144 atoms): 1,020 s on 32 vCPUs (Intel Xeon 6975P-C).", "r²SCAN relaxation of the perfect supercell, and band edges in the primitive cell, in our DFT code (144 atoms): 17 s on 32 vCPUs (AMD EPYC)."]}